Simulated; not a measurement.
{"formula": "Mn2Ga", "space_group": "I4/mmm", "property": "magnetocrystalline anisotropy and orbital moments", "method": {"name": "r²SCAN with spin–orbit coupling, in the projected form, by second variation, summed by tetrahedra", "program": "dft", "known_error": "On 20 ferromagnetic metals in our tests, given their measured structures and orders, it had the measured easy direction for 16 and the anisotropy constant within a factor of two for 10, but another order can reverse its sign. r²SCAN has no unique form for spins that can tilt. On 60 random magnets with small cells, in the DFT code but with smearing, older PAW data and coarser k-meshes, the spin–orbit part in its multicollinear form, which we trust less, differed from the projected form's by a median of 21%, and had the other sign for 6. In the projected form, second variation came within 10% of self-consistent runs for 56 of the 58 of those that had both."}, "notes": ["In the calculated order, spins are opposed in all of the Mn–Mn pairs at 2.69 Å and in none at 2.87 Å. The real crystal's pattern can be another.", "The anisotropy is for 0 K, and includes the dipolar energy. We haven't tested the orbital moments against measurements.", "The remaining notes are on the crystal's structure and ground state.", "r²SCAN can give a metal moments that are too large, or that the real one lacks, and can choose the wrong order.", "r²SCAN's large moments on Mn made several metals' volumes over 5% too large in our tests."], "caution": "The crystal's structure or ground state is in some doubt; see the notes after the results.", "values": {"anisotropy_constant_MJ_per_m3": -1.35, "anisotropy_energy_meV_per_magnetic_atom": -0.18, "easy_plane_at_right_angles_to": "c", "direction_is_clear_of_the_k_point_error": true, "orbital_moments_μB": {"spins along c": {"Mn": 0.01}, "spins along a": {"Mn": 0.01}}}, "measured": ["Measured on Mn2Ga (phase not stated): magnetic anisotropy constant 2.35 MJ/m³ (298 K).", "Measured on Mn2Ga (D0_22, I4/mmm): magnetic anisotropy constant 2.35 MJ/m³ (298 K)."], "structure": {"cell": {"a": 2.868, "c": 10.588}, "sites": [["Mn", "4e", 0, 0, 0.3333], ["Ga", "2a", 0, 0, 0]], "relaxed_in": "r²SCAN", "starting_structure": "a calculated one from the Alexandria database"}, "ground_state": {"method": "r²SCAN", "program": "dft", "energy_above_hull_meV_per_atom": 51, "magnetic_order": "antiferromagnetic"}, "notes_on_the_results": {"notes": ["Spin–orbit coupling is added to the collinear state by second variation. In r²SCAN the spin moments within atomic spheres are Mn ±3.69 μB.", "The spins lie in the plane at right angles to c. Along c they cost 0.183 meV per magnetic atom more, so K = −1.35 MJ/m³, to within about 0.06 from the k-points and how they are summed.", "In meV per magnetic atom, the energy along a less that along c is made of −0.020 from spin–orbit coupling in second variation with smearing, −0.006 from removing the smearing and −0.158 from the dipolar fields between the atoms (without a sample's shape). Half the change in each element's spin–orbit energy is Mn −0.029, Ga +0.010. That splits what two elements cause together equally between them, and would add up to the first part if second order were exact.", "Orbital moments are means over a site's atoms, projected on orthogonalised (Löwdin) atomic orbitals, in second variation, and positive where parallel to the atom's spin.", "The dipolar part is summed over the spin density of the run without spin–orbit coupling. It leaves out each atom's field on itself, taking an atom to be all the points that lie nearest to it. With touching spheres as the atoms, it would be −0.157 meV per magnetic atom, in place of −0.158.", "In its projected form, r²SCAN sees the spin density only along the direction that is being tested, so a tilt of the spins away from that direction has no exchange field.", "The finest k-mesh has 9,000 points. The directions' energies are summed on it by tetrahedra, which have no smearing but converge more slowly with the k-mesh. The density, the spin and orbital moments and the elements' shares have a Gaussian smearing of 0.1 eV. The PAW data and the cutoff, of 528 eV, are the defaults of the DFT code.", "The remaining notes are on the crystal's structure and ground state.", "Another structure of this formula, one built by analogy with a form of Ni₂Ga, in space group P3m1, lies 34 meV per atom below the crystal."]}, "run_times": {"this_property": ["r²SCAN single point (3 atoms, 1,125 k-points, spin-polarised): 24 s on 4 vCPUs (Intel Xeon).", "NumPy and SciPy, dipolar sum over the spin density: 1 s on 4 vCPUs (Intel Xeon).", "r²SCAN single point with force-theorem magnetic anisotropy, continued from the converged state (3 atoms, 1,125 k-points, 9,000-point k-mesh for the non-self-consistent bands, spin-polarised): 1.7 min on 4 vCPUs (Intel Xeon).", "Together these used 8.5 vCPU-minutes."]}}